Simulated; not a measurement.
{"what": "The least recoil energy that knocks HfCl(OH₂) off a surface, as in sputtering and in the ion step of plasma atomic layer etching", "surface": "amorphous HfO₂ with 6.7 OH per nm², then modified (added HCl: 4 in the cell, or 3.3 per nm²)", "kick": "It's given to the group HfCl(OH₂), led by its Hf, along the outward normal. All its atoms get the same velocity, whereas a real collision usually hits one. Of a recoil of the Hf alone, only 77% would be the motion of the group as a whole, so its threshold could be quite different.", "series": "Other records change the material, its ending, the modifier, its coverage, the kicked atoms or the angle.", "method": "Born–Oppenheimer molecular dynamics in plane-wave PAW DFT, with r²SCAN in VASP, a cutoff of 400 eV and no dipole correction. It has Γ alone, Gaussian smearing of 0.08 eV, whose free energy it follows, and the PAW files Cl, H, Hf_pv and O.", "search": "The kicked atoms are given one common velocity, and the rest start still, at 0 K. Velocity Verlet moves them on VASP's forces, with no thermostat and a time step that keeps each move under about 0.1 Å. As bonds stretch, the electrons are solved again from spin-polarised starts, and a lower state is taken. A trial near the threshold then goes back to about where that state became the lower. The energy that it still gains is added to the outward motion of the kicked atoms and their ligands. A trial ends once the leading atom has turned back, or has come clear, with whatever it carries, by 2.5 Å more than the covalent radii's sum and at least 4 Å, or by 0.8 Å less once it's over the whole slab and pulled by under 0.2 eV/Å. One that does neither in 1.6 ps or 700 steps, or that nears the slab's next image, counts as not leaving. One that is clear counts as leaving if it has energy to spare. That is its kinetic energy along the normal, less the binding that remains and the numerical drift of the total energy, of which a hot molecule, or one with atoms that weren't kicked, is charged only its rise's share. The binding comes from the slab and the fragment calculated apart, each neutral and as it stands. Kicks are tried until one that takes it off and one that doesn't lie within 6%. That assumes that a stronger kick never does less, which can fail where the atom runs into others or can take them with it. Where that seemed likely, a weaker kick was tried too.", "limits": "This is one site and one direction, and counts only the first flight. What leaves is taken to be neutral, and the electrons stay in their lowest state that was found. Their total spin is free to change, which a real flight may be too quick for, and would then cost more. There are no vibrations, which would spread the threshold, and no spin–orbit coupling, which would lower it for a heavy open-shell atom. It isn't the ion energy at which sputtering begins, since an ion passes on only part of its energy, and that has to be turned outwards.", "check_against_measurements": "Three thresholds in r²SCAN were checked against electron-beam damage. A threshold's largest part is the energy to free an atom, which was checked by 24 elements' cohesive energies, without zero-point or spin–orbit terms. In r²SCAN those are a mean of 0.36 eV (6%) off, and the differences between elements 0.51 eV (25%), of which 94% have the right sign. The three thresholds meet the marks that were set beforehand, and those differences miss theirs, of 20%. Neither check has a surface of this sort, so it's unchecked.", "slab": "Hf₂₈Cl₄H₁₈O₆₃, over 119 Å². The slab was cut from a glass that the learned potential PET-MAD-S 1.6 quenched from the melt, and that r²SCAN+rVV10 relaxed to zero stress. Its lower part is held, and carries three split water molecules. That potential placed the water, and annealed the slab, and r²SCAN+rVV10 then chose among several forms. Of the surface before its modification: This is one patch of 1.2 nm² of one glass, whose sites differ from each other and from other patches'. The modified layer is the lowest, in r²SCAN+rVV10 in our DFT code, of those that learned potentials proposed after 6,428 trial structures. A plasma leaves a layer that is less ordered, and often thicker. Its lattice is r²SCAN+rVV10's, from our DFT code. Its free atoms were relaxed in r²SCAN in VASP, to a largest force of 0.03 eV/Å.", "threshold_in_r²SCAN": {"eV": 11.1, "between_eV": [11.0, 11.6], "found": "where the spare energy vanishes, by interpolation", "the_Hf_leaves_just_above_it_as": "HfCl(OH)₃"}, "the_kicked_atoms": {"about": "In r²SCAN, before the kick. Bonds are judged by distance, up to 1.25 times the covalent radii's sum, but none is counted between a compound's cations, and only one for an H on a non-metal. Bader's charges scatter by about 0.1 e between like atoms.", "kicked_mass_Da": 232.0, "depth_of_the_Hf_under_the_highest_atom_Å": 2.37, "bonds_to_the_rest_Å": {"Hf–O": [2.03, 2.1, 2.15, 2.22, 2.24]}, "bonds_within_the_group_Å": {"Hf–O": [2.17], "Hf–Cl": [2.51], "O–H": [0.97, 1.01]}, "Bader_charges_e": {"the_kicked_Hf": 2.64, "the_whole_group": 1.93, "mean_of_the_atoms_that_hold_it": {"O": -1.32}}, "the_slab's_gap_on_these_k_points_eV": 4.43}, "frozen_removal_energy": {"about": "The energy to take the kicked atoms far away with every atom frozen, theirs and the slab's, as single points on the r²SCAN structure. The slab and the free atoms are each neutral, and each the lowest that a few starting spins led to. The other methods start from r²SCAN's electronic states, and only rVV10 has long-range dispersion. Nothing relaxes, so it's more than a desorption energy.", "eV": {"r²SCAN": 20.05, "r²SCAN+rVV10": 20.47, "PBEsol": 19.82, "RPBE": 17.5, "HSE06": 20.22}, "the_methods": "agree that it costs energy", "spread_eV": 2.97, "spread_%_of_r²SCAN's": 14.8, "moments_in_r²SCAN_μB": {"free HfCl(OH₂)": 1, "the slab that is left": 3.0}}, "trials_in_r²SCAN": [{"kick_eV": 9.35, "outcome": "the Hf turned back", "after_fs": 300, "steps_calculated": 200, "highest_rise_of_the_group's_centre_Å": 2.16, "drift_of_the_total_energy_%_of_the_kick": 5.9}, {"kick_eV": 11.0, "outcome": "HfCl(OH)₃ comes clear, but would fall back", "kicked_atoms_that_the_Hf_left_behind": ["H₂O"], "after_fs": 758, "steps_calculated": 513, "highest_rise_of_the_group's_centre_Å": 4.81, "binding_that_remains_eV": 0.04, "spare_eV": -0.05, "drift_of_the_total_energy_%_of_the_kick": 12.9}, {"kick_eV": 11.6, "outcome": "HfCl(OH)₃ leaves", "kicked_atoms_that_the_Hf_left_behind": ["H₂O"], "after_fs": 486, "steps_calculated": 326, "highest_rise_of_the_group's_centre_Å": 4.96, "binding_that_remains_eV": 0.05, "spare_eV": 0.36, "drift_of_the_total_energy_%_of_the_kick": 7.8}, {"kick_eV": 17.02, "outcome": "HfCl(OH)₃(OH₂) leaves", "after_fs": 208, "steps_calculated": 143, "highest_rise_of_the_group's_centre_Å": 4.6, "kinetic_energy_along_the_normal_eV": 4.91, "binding_that_remains_eV": 0.18, "spare_eV": 4.54, "drift_of_the_total_energy_%_of_the_kick": 3.2}, {"kick_eV": 28.36, "outcome": "HfCl(OH)₃(OH₂) leaves", "after_fs": 113, "steps_calculated": 78, "highest_rise_of_the_group's_centre_Å": 3.99, "kinetic_energy_along_the_normal_eV": 13.22, "binding_that_remains_eV": 0.23, "spare_eV": 12.74, "drift_of_the_total_energy_%_of_the_kick": 1.6}], "the_slowest_flight_that_left": {"about": "In r²SCAN, after the kick of 11.6 eV. The rise, the kinetic energy and the pull are along the normal, for the centre of mass of the kicked atoms with any ligands that hung on them, less any that have broken away. Their moment is that within the PAW spheres, which hold only part of it. Rows are left out where a bonded atom had swung too far from the leading one to be counted.", "columns": ["fs", "rise_Å", "kinetic_energy_eV", "the_cell's_potential_energy_eV", "pull_back_eV_per_Å", "moment_μB"], "rows": [[17.8, 0.53, 9.47, 1.73, 6.12, 0.0], [37.3, 1.03, 6.2, 3.82, 6.74, 0.0], [61.3, 1.5, 3.54, 5.74, 3.8, 0.0], [94.3, 2.01, 2.2, 7.04, 3.34, 0.0], [140.8, 2.5, 0.89, 7.72, 0.68, 0.0], [206.8, 3.0, 0.66, 8.35, -0.7, 0.0], [283.3, 3.51, 0.31, 8.5, 1.79, 0.0], [430.3, 4.6, 0.46, 8.47, -0.36, 0.0]], "hardest_pull_eV_per_Å": 6.81, "at_a_rise_of_Å": 0.96, "as_HfCl(OH)₃_comes_clear": {"angle_from_the_normal_deg": 27, "kinetic_energy_of_its_rotation_and_vibration_eV": 0.26, "kinetic_energy_of_the_slab_eV": 3.07, "largest_move_of_an_atom_of_the_slab_Å": 3.76}}, "tests_of_the_method": {"The frozen removal energy in r²SCAN on a shifted 2×2 mesh": {"eV": 20.06, "difference_eV": 0.01, "difference_%": 0.1}}, "structure": {"about": "In Å, with atoms counted from 0.", "cell": [[11.045, 0.0, 0.0], [-0.301, 10.819, 0.0], [0.0, 0.0, 27.5]], "symbols": ["O", "O", "O", "Hf", "Hf", "O", "O", "O", "Hf", "O", "Hf", "Hf", "O", "O", "O", "O", "O", "Hf", "O", "Hf", "Hf", "O", "O", "O", "O", "O", "O", "Hf", "O", "O", "Hf", "O", "Hf", "Hf", "O", "Hf", "O", "O", "O", "Hf", "O", "H", "H", "O", "H", "H", "O", "H", "H", "O", "Hf", "O", "O", "O", "O", "O", "Hf", "Hf", "O", "O", "Hf", "O", "O", "Hf", "O", "O", "O", "O", "Hf", "O", "Hf", "O", "Hf", "O", "O", "O", "O", "Hf", "O", "Hf", "O", "Hf", "Hf", "O", "O", "O", "O", "Hf", "O", "O", "O", "O", "Hf", "O", "O", "O", "H", "O", "Cl", "H", "H", "H", "H", "Cl", "Cl", "H", "H", "H", "H", "Cl", "H", "H", "H"], "positions": [[4.261, 1.958, 4.916], [9.528, 8.735, 4.066], [10.165, 4.413, 4.75], [1.026, 4.792, 4.981], [-0.088, 9.996, 4.558], [4.146, 7.474, 2.655], [6.901, 8.256, 4.61], [1.971, 3.436, 3.627], [3.057, 7.979, 4.209], [5.046, 4.194, 6.951], [2.333, 1.742, 4.914], [5.618, 2.347, 6.356], [9.872, 0.572, 5.287], [7.57, 2.533, 5.751], [1.544, 9.102, 3.87], [0.983, 5.385, 6.872], [2.018, 6.307, 4.3], [8.725, 8.243, 5.782], [9.403, 6.454, 6.39], [8.717, 4.309, 6.109], [5.617, 9.168, 6.042], [10.53, 9.066, 6.431], [4.279, 2.08, 8.061], [5.564, 0.263, 6.567], [1.72, 0.124, 5.932], [3.958, 7.954, 6.117], [6.887, 7.56, 6.973], [8.797, 1.012, 6.78], [7.66, 9.826, 6.836], [9.74, 2.813, 7.216], [-0.152, 6.857, 7.828], [7.726, 4.499, 7.956], [0.732, 10.249, 7.7], [0.517, 3.438, 7.92], [1.548, 3.061, 6.13], [6.206, 5.764, 7.69], [1.466, 8.172, 7.661], [6.846, 1.814, 8.203], [5.192, 9.052, 8.168], [3.387, 7.977, 8.179], [6.962, 5.309, 5.578], [6.879, 6.044, 4.958], [6.892, 8.544, 3.691], [1.034, 0.885, 3.479], [0.503, 1.544, 3.021], [2.618, 3.776, 3.006], [4.565, 9.685, 4.312], [4.377, 10.627, 4.22], [3.936, 6.808, 2.0], [4.173, 6.155, 8.372], [4.023, 3.922, 8.814], [9.384, 8.107, 8.743], [9.99, 0.165, 8.227], [10.297, 5.059, 8.607], [5.777, 4.371, 9.603], [2.778, 10.173, 8.569], [5.252, 0.346, 8.659], [7.343, 8.726, 8.759], [0.998, 1.485, 8.327], [3.832, 2.766, 10.606], [7.445, 3.199, 9.599], [-0.054, 3.129, 10.171], [0.412, 6.896, 9.944], [4.191, 4.857, 13.148], [6.807, 6.882, 9.449], [0.446, 9.841, 9.712], [4.408, 0.16, 10.539], [6.689, 10.474, 9.579], [10.752, 1.057, 9.941], [8.264, 4.722, 10.808], [10.219, 5.139, 10.579], [8.833, 1.759, 10.181], [2.275, 10.147, 10.612], [2.049, 4.054, 9.19], [6.467, 1.962, 10.975], [7.964, 8.759, 10.83], [3.003, 8.089, 10.289], [10.044, 8.583, 10.648], [5.845, 5.464, 12.005], [7.384, 6.758, 11.381], [5.46, 3.123, 13.303], [7.928, 0.298, 11.266], [4.778, 1.625, 11.934], [1.599, 1.15, 10.974], [9.623, 10.52, 11.29], [5.526, 8.103, 11.679], [0.776, 5.026, 11.805], [1.854, 3.237, 11.137], [9.441, 6.829, 11.509], [3.245, 5.12, 11.368], [5.953, 10.721, 12.53], [0.898, 8.549, 11.964], [1.973, 6.676, 11.376], [3.004, 6.755, 13.177], [3.069, 2.959, 12.918], [11.496, 2.694, 13.035], [5.72, 4.986, 11.12], [5.453, 5.872, 14.592], [8.624, 1.551, 13.417], [4.703, 8.016, 11.155], [2.629, 2.686, 13.739], [11.247, 3.535, 13.445], [6.214, 6.503, 14.407], [7.942, -3.241, 13.799], [3.258, -0.243, 13.175], [6.156, 10.6, 13.469], [6.423, 3.235, 13.345], [5.174, 5.883, 15.517], [10.689, 2.13, 13.097], [3.019, 4.579, 15.347], [2.969, 7.325, 13.952], [0.865, 8.882, 12.873], [5.59, 9.037, 11.993]], "held_atoms": [0, 1, 2, 3, 4, 5, 6, 7, 8, 9, 10, 11, 12, 13, 14, 15, 16, 17, 18, 19, 20, 21, 22, 23, 24, 25, 26, 27, 28, 29, 30, 31, 32, 33, 34, 35, 36, 37, 38, 39, 40, 41, 42, 43, 44, 45, 46, 47, 48], "kicked_atoms": [63, 97, 102, 107, 109], "direction_of_the_kick": [0, 0, 1], "moves_of_over_0.2_Å_by_the_end_of_the_trial_at_11.6_eV": {"O 51": [0.02, -0.2, 0.11], "O 54": [-0.11, -0.37, 0.04], "O 59": [-0.42, -0.31, 1.16], "O 62": [0.08, -0.22, 0.1], "Hf 63": [0.0, -1.18, 5.15], "Hf 70": [-0.02, -0.13, 0.17], "Hf 72": [0.02, -0.2, 0.05], "O 73": [-0.04, -0.5, 0.01], "O 74": [0.02, -0.25, 0.04], "O 78": [0.34, -0.29, 0.4], "Hf 79": [0.0, -0.16, 0.18], "O 80": [-0.97, -0.83, 3.59], "Hf 81": [0.1, -0.21, 0.03], "Hf 82": [0.2, -0.39, 0.16], "O 83": [-0.04, -0.19, -0.09], "O 85": [-0.23, -0.3, 0.12], "O 86": [0.03, -0.07, 0.24], "O 89": [-0.18, -0.14, -0.53], "O 90": [0.11, -0.33, 0.12], "Hf 92": [-0.03, -0.2, -0.05], "O 93": [0.58, -1.6, 4.07], "O 94": [-0.24, 0.14, 6.59], "O 95": [0.3, -0.58, -0.1], "H 96": [-0.45, 0.49, 1.25], "O 97": [-0.14, -3.18, -1.04], "H 99": [0.08, -0.09, -0.18], "H 100": [-0.65, 0.0, 5.93], "H 101": [-0.34, -1.2, -0.17], "H 102": [-0.63, -2.94, -1.29], "Cl 103": [0.11, 0.31, -0.17], "Cl 104": [0.14, -0.33, 0.11], "H 105": [0.21, -0.6, 0.01], "H 106": [-2.01, -1.69, 4.17], "H 107": [0.93, -3.36, -1.41], "H 108": [1.05, -0.99, -0.22], "Cl 109": [3.28, -0.99, 3.98], "H 110": [1.04, -1.74, 2.54], "H 111": [0.1, -0.25, 0.12], "H 112": [-0.23, -0.32, 0.18]}}, "run_times": ["r²SCAN relaxation in VASP (113 atoms): 609 s on 32 vCPUs (AMD EPYC).", "single point in VASP (r²SCAN), 8 runs (102 to 113 atoms): 110 to 1,943 s each on 32 vCPUs (AMD EPYC).", "single points of a free atom or molecule in VASP, in several spin states (r²SCAN), 5 runs (5 to 11 atoms): 257 to 1,198 s each on 16 vCPUs (AMD EPYC, Intel Xeon).", "a leg of a r²SCAN trajectory in VASP, 16 runs (113 atoms): 797 to 4,607 s each on 32 vCPUs (AMD EPYC, Intel Xeon).", "single points in VASP (r²SCAN, r²SCAN+rVV10, PBEsol, RPBE), 2 runs (108 to 113 atoms): 199 to 1,147 s each on 32 vCPUs (AMD EPYC).", "single points of a free atom or molecule in VASP, in several spin states (r²SCAN, r²SCAN+rVV10, PBEsol, RPBE) (5 atoms): 343 s on 16 vCPUs (AMD EPYC).", "r²SCAN single point in VASP, with Bader's charges by critic2 (113 atoms): 123 s on 32 vCPUs (Intel Xeon).", "single points in VASP (r²SCAN, HSE06), 2 runs (108 to 113 atoms): 679 to 2,711 s each on 32 vCPUs (AMD EPYC).", "single points of a free atom or molecule in VASP, in several spin states (r²SCAN, HSE06) (5 atoms): 545 s on 16 vCPUs (AMD EPYC)."]}